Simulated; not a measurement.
{"molecule": "Zr(CH2tBu)Cl3", "what": "The cross section and rate for the ionisation of trichloro(neopentyl)zirconium by electrons, with its polarisability, in the gas", "formula": "C5H11Cl3Zr", "ligands": {"CH2tBu": "neopentyl"}, "about": "Each species is calculated as one molecule in vacuum, in its lowest form found. Molecules are chosen to fill series, and some have never been made.", "series": ["The ions of M(CH2tBu)Cl3, in the gas", "The ions of ZrCl3X, in the gas"], "method": {"structure": "The lowest form found of the neutral, a singlet, from starts that the learned potential OrbMol-v2 proposed. It was relaxed in ωB97X-D3(BJ), in PySCF.", "cross_section": "The binary-encounter-Bethe (BEB) model of Kim and Rudd (Phys. Rev. A 50, 3954), a formula with no fitted constant, on the binding and kinetic energies of Hartree–Fock orbitals from PySCF 2.15.1. Those are in def2-TZVP. The level with the largest share (99%) of the orbital that ωB97X-D3(BJ)'s ion lacks is moved to ωB97M-V's vertical ionisation energy, as is any that lies above that, and the others keep Hartree–Fock's energies, which are often too deep. The rates depend strongly on those levels, so they're rougher than the peak. It's the total over all the ions that a collision gives, but leaves out excitation followed by autoionisation. Orbitals of like energies are listed together. Atoms beyond Ne have that basis uncontracted, and SBKJC core potentials, after Huo and Kim (Chem. Phys. Lett. 319, 576). Ionisation from those cores is left out.", "on_G₀W₀'s_levels": "The same sum, on ωB97X-D3(BJ)'s orbitals in that basis, with their binding energies from PySCF's G₀W₀ (density-fitted, by analytic continuation), and with no level moved. Each estimates a band of the photoelectron spectrum, without spin–orbit coupling, though beyond about 20 eV a real band often breaks up into satellites. Levels that DFT puts deeper than 40 eV only keep DFT's energies, and are marked so. A level's make-up is Löwdin's, in the free atoms' orbitals.", "dipole_and_polarisability": "ωB97M-V without its VV10 term, in PySCF, with all electrons in x2c-TZVPPall and diffuse functions. The polarisability is the electronic part alone, from the dipole in small static fields."}, "checks_against_measurements": ["On 1 measured peak cross section of a transition metal's compound, BEB on Hartree–Fock's levels is off by 0.30 Å² (2.0%), but that is too few to judge. BEB on G₀W₀'s levels is off by 9.7%.", "The rates, and the cross sections away from the peak, aren't checked.", "On 23 measured first photoelectron bands of transition metals' compounds (mostly closed shells), G₀W₀ is off by a mean of 0.25 eV (2.6%) and at most 0.7 eV, which passes the limit of 5% that was set beforehand. Their deeper levels aren't checked.", "On 16 measured polarisabilities (of hydrides, halides, three metallocenes and OsO4), ωB97M-V is off by a mean of 0.31 Å³ (3.6%), which passes the limit of 6% that was set beforehand, as do its trends. It had no case like this one, so this counts as unchecked."], "vertical_ionisation_energy_eV": {"ωB97M-V": 9.6, "PBE0-D3(BJ)": 9.39, "r²SCAN-D4": 9.22, "B2GP-PLYP-D3(BJ)": 9.51}, "Hartree–Fock_orbitals_[binding_eV,kinetic_eV,electrons]": [[10.9, 35.5, 2, "moved to the ionisation energy"], [12.6, 27.6, 6], [12.9, 28.4, 4], [13.1, 26.0, 2], [13.4, 23.1, 4], [13.7, 26.4, 2], [14.2, 26.9, 6], [14.4, 25.9, 4], [15.1, 26.4, 2], [15.6, 25.0, 2], [16.6, 25.9, 2], [17.1, 24.9, 4], [20.2, 34.6, 2], [25.3, 34.8, 4], [25.7, 34.4, 2], [29.3, 16.2, 6], [30.4, 34.3, 2], [43.4, 40.4, 6], [70.8, 27.8, 2], [305.6, 435.9, 10]], "BEB_cross_section_Å²": {"10 eV": 0.053, "12 eV": 0.335, "15 eV": 2.31, "20 eV": 8.32, "30 eV": 16.7, "50 eV": 23.8, "70 eV": 25.3, "100 eV": 24.6, "200 eV": 19.4, "500 eV": 11.3, "1000 eV": 6.84}, "its_peak": {"eV": 74, "Å²": 25.3}, "BEB_rate_coefficient_for_Maxwellian_electrons_m³_per_s": {"kT = 2 eV": {"value": 3.6e-16, "with_the_methods'_highest_and_lowest_ionisation_energies": [3.6e-16, 4e-16]}, "kT = 3 eV": {"value": 3.6e-15, "with_the_methods'_highest_and_lowest_ionisation_energies": [3.6e-15, 3.8e-15]}, "kT = 5 eV": {"value": 2.8e-14, "with_the_methods'_highest_and_lowest_ionisation_energies": [2.8e-14, 2.9e-14]}, "kT = 10 eV": {"value": 1.6e-13, "with_the_methods'_highest_and_lowest_ionisation_energies": [1.6e-13, 1.7e-13]}}, "on_G₀W₀'s_levels": {"G₀W₀_levels_[binding_eV,kinetic_eV,electrons,make-up]": [[9.8, 36.4, 2, "65% C 2p"], [11.7, 28.5, 6, "61% Cl 3p, 29% C 2p"], [11.9, 30.6, 2, "44% C 2p, 35% Cl 3p"], [12.2, 26.8, 4, "63% Cl 3p, 26% C 2p"], [12.6, 24.6, 6, "68% Cl 3p"], [13.2, 26.4, 6, "61% Cl 3p"], [13.3, 26.7, 2, "41% Cl 3p, 26% C 2p"], [13.3, 28.2, 2, "40% C 2p, 30% H 1s"], [14.1, 26.8, 2, "61% C 2p, 33% H 1s"], [14.5, 25.4, 2, "59% C 2p, 33% H 1s"], [15.4, 26.5, 2, "67% C 2p, 26% H 1s"], [15.8, 25.4, 4, "66% C 2p, 26% H 1s"], [18.1, 35.4, 2, "40% C 2p, 30% H 1s"], [21.7, 35.9, 2, "47% C 2s, 28% H 1s"], [22.6, 35.2, 4, "47% C 2s, 32% H 1s"], [24.4, 16.2, 6, "89% Cl 3s"], [26.0, 34.8, 2, "65% C 2s"], [38.2, 40.3, 6, "97% Zr 4p"], [62.3, 27.9, 2, "97% Zr 4s", "DFT's"], [279.7, 435.5, 10, "99% C 1s", "DFT's"]], "BEB_cross_section_Å²": {"10 eV": 0.0239, "12 eV": 0.367, "15 eV": 3.77, "20 eV": 10.8, "30 eV": 20.3, "50 eV": 27.6, "70 eV": 29.0, "100 eV": 27.9, "200 eV": 21.7, "500 eV": 12.6, "1000 eV": 7.55}, "its_peak": {"eV": 71, "Å²": 29.0}, "BEB_rate_coefficient_for_Maxwellian_electrons_m³_per_s": {"kT = 2 eV": 5.1e-16, "kT = 3 eV": 5e-15, "kT = 5 eV": 3.7e-14, "kT = 10 eV": 2e-13}, "agreement": "Its first level, at 9.80 eV, is 2% above ωB97M-V's vertical ionisation energy. Its peak is 14% above that on Hartree–Fock's levels, and its rate at kT = 3 eV is 38% above theirs."}, "in_ωB97M-V": {"dipole_moment_D": 2.22, "mean_polarisability_Å³": 21.7}, "atoms_in_ωB97X-D3(BJ)_Å": "Zr 0.000 0.000 0.000; C 0.995 0.519 -3.144; C 0.423 -0.907 -3.064; C -1.025 -0.906 -3.577; C 1.269 -1.841 -3.944; C 0.455 -1.394 -1.600; H 0.378 1.241 -2.576; H 1.015 0.882 -4.185; H 2.023 0.563 -2.750; H -1.669 -0.248 -2.974; H -1.452 -1.922 -3.547; H -1.067 -0.553 -4.621; H 2.322 -1.844 -3.618; H 1.240 -1.524 -5.000; H 0.894 -2.876 -3.889; H -0.147 -2.313 -1.463; H 1.493 -1.669 -1.307; Cl -1.924 1.219 -0.505; Cl -0.347 -1.393 1.830; Cl 1.898 1.318 0.323", "run_times": ["ωB97X-D3(BJ) relaxations of a neutral species, with its vibrations, and its single points in four functionals and with spin–orbit coupling, and its ions at that structure, its Hartree–Fock orbitals and its dipole in small fields, in PySCF (20 atoms): 917 s on 16 vCPUs (AMD EPYC).", "ωB97X-D3(BJ) single points of a neutral and its cation, with the neutral's Hartree–Fock orbitals and G0W0 levels, in PySCF (20 atoms): 263 s on 16 vCPUs (AMD EPYC)."]}